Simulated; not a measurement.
{"formula": "BaSi2O5", "space_group": "C2/c", "property": "point defect", "of": {"defect": "Cl on O's site", "site": ["O", "8f", 0.2297, 0.0072, 0.9061]}, "method": {"name": "HSE06 supercell at one k-point, with the atoms held where r²SCAN left them after a search in PBEsol, and corrected for its size", "program": "VASP 6.6.1, with our DFT code for the band gap and the permittivities, and pydefect 0.10.1 for the correction", "known_error": "Twenty donors' levels were 0.13 eV from measured ones on average, but the eight deeper than 0.1 eV were 0.3 off and the worst 1.2."}, "notes": ["The remaining notes are on the crystal's structure and ground state.", "The gap in r²SCAN is typically 20 to 30% too narrow, by our tests."], "caution": "Some of these results are doubtful; see the notes after them.", "values": {"host_band_gap_eV": 6.57, "stable_charges": [1, -1], "transition_levels": [{"charges": "+1/-1", "above_valence_band_eV": 4.82, "below_conduction_band_eV": 1.75}]}, "structure": {"cell": {"a": 23.231, "b": 4.657, "c": 13.655, "beta": 97.53}, "sites": [["Ba", "4a", 0, 0, 0], ["Ba", "8f", 0.1638, 0.4523, 0.4362], ["Si", "8f", 0.0664, 0.1069, 0.7711], ["Si", "8f", 0.1022, 0.4116, 0.1504], ["Si", "8f", 0.237, 0.3758, 0.1795], ["O", "4e", 0, 0.77, 0.25], ["O", "8f", 0.0705, 0.4665, 0.5498], ["O", "8f", 0.0693, 0.1217, 0.1807], ["O", "8f", 0.0864, 0.0064, 0.3789], ["O", "8f", 0.1077, 0.3792, 0.7476], ["O", "8f", 0.1687, 0.322, 0.1355], ["O", "8f", 0.2297, 0.0072, 0.9061], ["O", "8f", 0.2369, 0.4354, 0.7806]], "relaxed_in": "r²SCAN", "starting_structure": "a measured one from the Crystallography Open Database"}, "ground_state": {"method": "r²SCAN", "program": "our DFT code", "energy_above_hull_meV_per_atom": 0, "magnetic_order": "none"}, "notes_on_the_results": {"notes": ["Charges from +1 to −1 were calculated, in a supercell of 96 atoms whose images lie 9.3 Å apart. There, at one mean-value k-point, away from Γ, VASP relaxed 13 defect structures with PBEsol, and then, with r²SCAN, the best at each charge that the defect held. A relaxation stops, often at its first step in the second functional, once it is predicted to gain under 4 meV more in the first or 8 meV in the second, and that gain is counted. One that runs out of steps may have up to 50 meV left. The size correction (after Kumagai and Oba) uses a static permittivity of 6.7 to 9.2 by axis. Of three sites it is on the one that is lowest at a charge of +1, by 1.57 and 1.95 eV in PBEsol. Its other charges were started only there, and on another site its levels may differ. Of the eight sites that O has, only three were calculated.", "VASP then ran HSE06 on three of the defect's structures and on the perfect cell, with the atoms held. Those are the states that were stable in r²SCAN or might become so, and the hybrid hasn't tested any other charge. The valence-band top is the perfect cell's highest level, moved by r²SCAN's step from its k-point to the true top, and the gap of 6.6 eV is HSE06's by our DFT code.", "As the Fermi level rises through the gap, the defect's charge goes from +1 to −1. (+1/−1) lies 4.82 eV above the valence-band top and 1.75 eV below the conduction-band bottom. It takes more than one electron at once (negative U), and there the charge 0 lies 0.39 eV higher.", "Counting from the valence-band top, the study from r²SCAN's energies, in the same gap, has (+1/−1) at 4.81 eV.", "At a charge of +1, it has 1 Si at 2.08 Å and 1 Ba at 2.99 Å, where O had 1 Si at 1.58 Å and 1 Ba at 2.69 Å. At a charge of −1, it has 6 O at 2.74 to 3.29 Å, 3 Ba at 2.82 to 3.15 Å and 1 Si at 2.96 Å, where O had 1 Si at 1.58 Å, 3 Ba at 2.69 to 3.07 Å and 2 O at 3.30 to 3.46 Å (of which 1 Si is now 3.55 Å away), and lies 2.1 Å off the site.", "At a charge of −1 it has moved so far that it is really an interstitial beside a vacancy. Only the nearest neighbours are listed, so longer bonds may be left out.", "HSE06 often makes so wide a gap too narrow, by a few tenths of an eV or, in the widest, by over 2 eV, so levels may lie further from one edge or both than is given, and one just inside the true gap may be missed.", "Another form of this crystal is 5 meV per atom lower, so this one may be unstable to a distortion that this supercell can't hold."]}, "run_times": {"this_property": ["Our DFT code, r²SCAN single point (48 atoms, 15 k-points): 13 s on 16 vCPUs (AMD EPYC).", "Our DFT code, HSE06 single point (48 atoms, 10 k-points): 2.6 min on 32 vCPUs (AMD EPYC).", "Our DFT code, r²SCAN single point with band energies (48 atoms, 48 k-points, bands at 4 k-points): 21 s on 16 vCPUs (AMD EPYC).", "Our DFT code, r²SCAN DFPT Γ-point phonons, permittivity and Born charges with their ground state (48 atoms, 15 k-points, further k-points of its own for the field's response): 2.3 min on 16 vCPUs (AMD EPYC).", "pydefect, finite-size charge corrections, 14 runs: 2 to 4 s each on 4 vCPUs, summing to 33 s.", "Its runs, timed or not, include those on the perfect crystal, and the semilocal search for the defect's structures."]}}